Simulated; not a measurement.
{"material": "amorphous SiO₂/largely crystalline HfO₂ with an oxide layer of 75% Ag and 25% C", "family": "dipole layers between amorphous silica and largely crystalline hafnia", "design": {"dopant": "C", "codopant": "Ag", "share": 75}, "added_cations_1e14_per_cm2": {"Ag": 5.44, "C": 1.81}, "method": "Learned potentials made this structure. NEP89 quenched the two films, and PET-MAD relaxed them, and then, with every mass set to 25 u, melted the middle of the stack at 5000 K, held it at 3200 K for 4.5 ps, cooled it to 1400 K in 9 ps and then to 100 K, and relaxed it. r²SCAN at 500 eV (PAW, Γ point, dipole correction) then relaxed it for up to 12 steps, towards 0.12 eV/Å. Atoms tagged 0 stayed where the potentials put them, and those tagged 2 moved as one body. The undoped stacks' and crystalline oxides' values were calculated beforehand in the DFT code, with the same PAW files. A threshold shift is the vacuum step of a blank, which is the same stack with a layer of HfO₂, less this stack's. In trials with C alone, no chain of bonds joined the silica to the hafnia in 12 of 16 cells. The shift of such a cell is that of two separate faces with the oxide between them, and not of a bonded gate stack. About half of the carbon was free CO₂.", "check_against_measurements": "This method missed its check: for six elements, differences between mean shifts were 0.32 V off, where 0.25 was allowed and predicting no change gives 0.44. That supports a large change's direction, and not its size. The other quantities are unchecked. No measured shift was compared for Ag. No measured shift was compared for C.", "limits": "There is no silicon channel, gate metal or fixed charge, and the layer was put at the interface by hand. The potentials have no explicit long-range electrostatics. PET-MAD's energies favour large dipoles more than r²SCAN's do, so it probably exaggerates differences between layers. The slab's free faces can set its gap. The melt's height is fixed by an assumed volume for each oxide, which the added thickness mostly repeats.", "note": "This is one small glass. Its step scatters from glass to glass by 0.6 to 1.2 V, depending on the layer, so only the mean of many is a prediction. A state's shares are as the DFT code divides it among the atoms, and another division would give other shares.", "zero_of_the_shifts": "The blank only adds HfO₂ to HfO₂, which should shift nothing, yet its vacuum step lies 0.26 ± 0.05 V from that of the stack with no layer, for an unknown cause. So the zero of these shifts is unsure by about that much, and those from the blank were mostly more negative than the measured ones.", "threshold_shift_of_all_cells_V": {"mean": -0.906, "standard_error": 0.093, "cells": 125, "mean_from_the_stack_with_no_layer": -0.631}, "r2SCAN": {"vacuum_step_hafnia_less_silica_eV": -3.18, "slab_gap_eV": 2.078, "highest_filled_state_shares": {"O": 0.6, "Si": 0.03, "Hf": 0.01, "Ag": 0.36, "C": 0.0}, "lowest_empty_state_shares": {"O": 0.41, "Si": 0.0, "Hf": 0.54, "Ag": 0.05, "C": 0.0}, "threshold_shift_V": 1.718, "largest_force_left_eV_per_angstrom": 0.11, "dopants": {"Ag": {"effective_coordination_number": 3.0, "oxygen_bond_angstrom": 2.282, "share_of_its_oxygens_on_Si": 0.57, "share_of_its_oxygens_on_Hf": 0.57}, "C": {"effective_coordination_number": 2.44, "oxygen_bond_angstrom": 1.221, "share_of_its_oxygens_on_Si": 0.0, "share_of_its_oxygens_on_Hf": 0.4}}, "Si_O_Si_bridges": 44, "oxygens_on_one_Si": 8, "O_O_bonds": 0}, "structure_from_the_learned_potentials": {"cell_angstrom": [10.5, 10.5, 29.0], "elements": "O Si O O O O O O O O O O O Si Si Si O O Si Si O O O O Si Si O Si Si O Si O Si O O O O Si O Si Si O O O Si O O O O O Si O O O O O O O Si O Si O Si O O Si Si Si Si O O O Hf O O Hf Hf O O O O O O O O O O O O Hf O O O Hf O Hf O O O O O O Hf O Hf O O Hf Hf Hf O O Hf O O O Hf Hf O O O O Hf O Hf Hf O Hf O Hf O Hf O O Hf Hf O O O Hf O O O Hf Ag Ag O Ag O Ag O O Ag O Ag O C C O", "tags": "011001110001000011001101111100011001001110000010100101100001111000110011111211222221112122211112112122211122112122221122112121221122211222111212111111111111111", "positions_angstrom": [[9.02, 7.674, 6.056], [7.919, 7.923, 12.057], [3.386, 7.622, 10.554], [6.569, 7.898, 8.666], [5.704, 0.952, 7.708], [5.119, 3.833, 15.418], [7.134, 6.572, 12.411], [2.568, 1.788, 9.658], [7.184, 9.766, 6.118], [5.627, 4.313, 5.49], [6.888, 3.154, 7.375], [1.275, 3.206, 11.492], [9.786, 10.264, 6.016], [10.114, 6.482, 6.394], [3.222, 9.884, 6.336], [6.782, 3.162, 5.747], [9.38, 7.862, 12.768], [8.669, 5.033, 14.75], [4.653, 4.762, 6.756], [9.652, 3.538, 6.031], [5.658, 6.007, 10.327], [0.841, 7.523, 10.91], [3.261, 10.345, 7.888], [5.884, 2.637, 9.738], [5.885, 5.62, 11.899], [2.08, 6.9, 9.958], [2.162, 9.836, 10.192], [0.256, 7.055, 12.381], [9.175, 4.836, 8.653], [6.327, 1.685, 5.256], [5.993, 0.391, 6.184], [7.102, 10.236, 9.979], [3.297, 9.111, 11.205], [0.166, 2.249, 5.889], [3.303, 5.57, 6.331], [0.092, 5.44, 12.244], [5.41, 5.811, 7.722], [2.508, 6.942, 6.748], [4.75, 9.822, 10.995], [5.604, 2.768, 11.325], [7.687, 8.879, 9.304], [2.224, 7.022, 8.341], [3.272, 8.268, 6.256], [9.987, 6.098, 7.986], [8.67, 9.215, 6.547], [1.891, 0.118, 5.715], [8.342, 8.006, 10.492], [4.352, 3.371, 7.592], [6.122, 1.325, 11.959], [10.084, 5.055, 5.584], [0.534, 0.724, 6.419], [9.873, 4.357, 10.016], [1.067, 7.062, 6.037], [2.476, 1.156, 12.328], [6.386, 4.034, 11.933], [8.748, 9.251, 8.168], [8.274, 3.358, 5.175], [9.363, 3.619, 7.614], [5.638, 2.512, 8.181], [4.017, 3.027, 11.484], [6.24, 10.305, 11.357], [4.546, 5.864, 12.662], [0.647, 4.583, 10.977], [4.597, 10.316, 5.616], [0.81, 0.624, 8.048], [6.348, 6.304, 8.922], [2.597, 2.291, 11.213], [5.599, 2.705, 16.38], [2.168, 0.381, 8.938], [7.698, 5.417, 8.917], [7.016, 9.272, 12.393], [1.882, 5.314, 10.216], [10.192, 7.63, 18.323], [0.162, 7.224, 16.485], [7.224, 8.836, 20.229], [1.989, 0.744, 23.392], [2.043, 9.819, 19.718], [1.163, 7.304, 13.689], [3.738, 7.143, 23.824], [3.738, 9.95, 23.765], [7.237, 9.952, 23.772], [7.24, 1.894, 23.823], [3.739, 4.701, 23.77], [9.328, 1.405, 18.961], [2.957, 6.709, 16.274], [3.703, 3.514, 20.185], [8.979, 4.748, 21.816], [1.85, 8.309, 18.399], [8.987, 7.469, 22.009], [8.988, 0.747, 23.395], [5.487, 9.996, 21.811], [4.742, 1.309, 16.272], [8.612, 6.483, 18.798], [1.572, 8.047, 15.441], [0.091, 9.048, 20.109], [1.989, 5.995, 23.397], [8.97, 9.19, 17.972], [9.803, 0.409, 14.186], [8.978, 9.996, 21.811], [7.15, 2.141, 16.48], [7.236, 4.703, 23.778], [5.488, 4.747, 21.816], [5.49, 0.746, 23.396], [3.928, 5.877, 18.983], [5.25, 4.498, 19.609], [1.398, 0.763, 18.496], [3.738, 1.891, 23.822], [0.239, 3.332, 22.297], [0.354, 2.321, 17.704], [1.966, 4.722, 19.64], [1.986, 4.743, 21.814], [9.201, 3.726, 18.003], [3.74, 8.581, 22.294], [1.989, 2.217, 22.005], [5.489, 7.468, 22.011], [1.986, 9.992, 21.809], [3.682, 7.648, 17.86], [9.246, 4.896, 19.673], [0.236, 9.951, 23.762], [0.239, 7.143, 23.822], [3.81, 0.312, 18.889], [1.667, 3.878, 17.944], [0.239, 8.58, 22.293], [6.872, 0.744, 19.282], [7.239, 3.337, 22.3], [8.741, 10.117, 19.683], [7.24, 7.145, 23.825], [3.739, 3.332, 22.296], [0.346, 3.548, 20.187], [7.638, 2.432, 18.406], [0.24, 1.892, 23.822], [8.987, 5.997, 23.4], [5.491, 2.219, 22.011], [7.282, 3.816, 20.006], [5.484, 9.748, 19.595], [5.49, 5.996, 23.401], [8.989, 2.22, 22.009], [0.237, 4.701, 23.768], [3.748, 8.659, 20.187], [3.052, 0.587, 17.009], [3.15, 9.25, 16.298], [1.988, 7.466, 22.007], [5.404, 8.585, 18.001], [7.238, 8.586, 22.297], [4.083, 0.099, 13.957], [4.011, 6.228, 14.533], [0.206, 4.059, 15.274], [0.793, 10.027, 12.718], [9.858, 1.154, 16.277], [7.573, 10.328, 16.584], [0.666, 9.946, 15.677], [1.851, 1.987, 16.27], [2.03, 1.978, 14.191], [0.51, 6.09, 19.552], [3.033, 4.173, 16.092], [2.945, 9.088, 12.766], [9.684, 4.556, 15.001], [10.262, 0.336, 15.34], [5.613, 3.304, 18.025]]}, "structure_after_r2SCAN": {"cell_angstrom": [10.5, 10.5, 29.0], "elements": "O Si O O O O O O O O O O O Si Si Si O O Si Si O O O O Si Si O Si Si O Si O Si O O O O Si O Si Si O O O Si O O O O O Si O O O O O O O Si O Si O Si O O Si Si Si Si O O O Hf O O Hf Hf O O O O O O O O O O O O Hf O O O Hf O Hf O O O O O O Hf O Hf O O Hf Hf Hf O O Hf O O O Hf Hf O O O O Hf O Hf Hf O Hf O Hf O Hf O O Hf Hf O O O Hf O O O Hf Ag Ag O Ag O Ag O O Ag O Ag O C C O", "tags": "011001110001000011001101111100011001001110000010100101100001111000110011111211222221112122211112112122211122112122221122112121221122211222111212111111111111111", "positions_angstrom": [[9.02, 7.674, 6.056], [7.903, 7.9, 12.039], [3.372, 7.602, 10.568], [6.569, 7.898, 8.666], [5.704, 0.952, 7.708], [4.842, 3.475, 15.365], [7.145, 6.539, 12.408], [2.558, 1.775, 9.686], [7.184, 9.766, 6.118], [5.627, 4.313, 5.49], [6.888, 3.154, 7.375], [1.262, 3.208, 11.51], [9.786, 10.264, 6.016], [10.114, 6.482, 6.394], [3.222, 9.884, 6.336], [6.782, 3.162, 5.747], [9.368, 7.839, 12.75], [8.142, 4.963, 15.026], [4.653, 4.762, 6.756], [9.652, 3.538, 6.031], [5.656, 6.012, 10.333], [0.813, 7.513, 10.883], [3.261, 10.345, 7.888], [5.836, 2.636, 9.747], [5.877, 5.612, 11.899], [2.071, 6.892, 9.949], [2.159, 9.822, 10.182], [0.224, 7.027, 12.336], [9.175, 4.836, 8.653], [6.327, 1.685, 5.256], [5.993, 0.391, 6.184], [7.107, 10.232, 9.979], [3.297, 9.106, 11.186], [0.166, 2.249, 5.889], [3.303, 5.57, 6.331], [0.055, 5.42, 12.232], [5.41, 5.811, 7.722], [2.508, 6.942, 6.748], [4.744, 9.827, 10.98], [5.581, 2.74, 11.337], [7.685, 8.878, 9.298], [2.224, 7.022, 8.341], [3.272, 8.268, 6.256], [9.987, 6.098, 7.986], [8.67, 9.215, 6.547], [1.891, 0.118, 5.715], [8.338, 7.994, 10.482], [4.352, 3.371, 7.592], [6.138, 1.308, 11.957], [10.084, 5.055, 5.584], [0.534, 0.724, 6.419], [9.864, 4.338, 10.013], [1.067, 7.062, 6.037], [2.327, 1.117, 12.35], [6.348, 4.02, 11.938], [8.748, 9.251, 8.168], [8.274, 3.358, 5.175], [9.363, 3.619, 7.614], [5.638, 2.512, 8.181], [3.99, 2.935, 11.562], [6.237, 10.294, 11.347], [4.567, 5.886, 12.701], [0.634, 4.57, 10.968], [4.597, 10.316, 5.616], [0.81, 0.624, 8.048], [6.348, 6.304, 8.922], [2.554, 2.254, 11.246], [5.246, 2.323, 16.334], [2.168, 0.381, 8.938], [7.698, 5.417, 8.917], [6.998, 9.243, 12.383], [1.87, 5.308, 10.221], [9.884, 7.266, 18.251], [-0.122, 6.927, 16.405], [6.922, 8.464, 20.207], [1.661, 0.379, 23.349], [1.724, 9.448, 19.665], [1.154, 7.27, 13.64], [3.41, 6.778, 23.78], [3.41, 9.585, 23.721], [6.908, 9.587, 23.729], [6.912, 1.528, 23.779], [3.41, 4.336, 23.726], [8.985, 1.06, 18.978], [2.703, 6.264, 16.314], [3.368, 3.134, 20.15], [8.65, 4.382, 21.773], [1.53, 7.97, 18.327], [8.659, 7.103, 21.965], [8.659, 0.381, 23.351], [5.159, 9.63, 21.767], [4.324, 0.967, 16.205], [8.308, 6.105, 18.703], [1.428, 7.681, 15.494], [-0.227, 8.678, 20.072], [1.66, 5.63, 23.353], [8.698, 8.852, 17.917], [9.603, -0.368, 14.476], [8.649, 9.631, 21.767], [6.787, 1.721, 16.45], [6.908, 4.338, 23.734], [5.159, 4.382, 21.772], [5.161, 0.38, 23.352], [3.584, 5.504, 19.008], [4.908, 4.107, 19.558], [1.128, 0.488, 18.547], [3.41, 1.526, 23.779], [-0.089, 2.966, 22.253], [0.073, 2.052, 17.792], [1.674, 4.447, 19.602], [1.658, 4.378, 21.77], [8.841, 3.361, 17.978], [3.412, 8.216, 22.25], [1.661, 1.851, 21.961], [5.16, 7.103, 21.967], [1.658, 9.626, 21.766], [3.425, 7.316, 17.847], [8.922, 4.538, 19.62], [-0.092, 9.585, 23.718], [-0.089, 6.778, 23.779], [3.486, -0.186, 18.74], [1.309, 3.673, 17.91], [-0.089, 8.215, 22.249], [6.545, 0.345, 19.21], [6.91, 2.971, 22.256], [8.426, 9.75, 19.623], [6.912, 6.779, 23.781], [3.411, 2.967, 22.253], [0.036, 3.186, 20.122], [7.297, 2.048, 18.361], [-0.088, 1.526, 23.778], [8.659, 5.632, 23.356], [5.162, 1.853, 21.967], [6.944, 3.43, 19.976], [5.183, 9.356, 19.538], [5.161, 5.631, 23.357], [8.66, 1.855, 21.965], [-0.091, 4.336, 23.724], [3.422, 8.285, 20.158], [2.618, 0.179, 16.906], [3.043, 8.783, 16.324], [1.66, 7.1, 21.963], [5.206, 8.085, 18.062], [6.91, 8.22, 22.253], [3.917, 0.03, 14.031], [3.876, 5.969, 14.561], [-0.441, 3.689, 15.348], [0.738, 9.964, 12.744], [9.678, 0.742, 16.396], [7.448, 9.957, 16.267], [0.783, 9.748, 15.9], [1.532, 1.766, 16.316], [1.734, 1.842, 14.209], [0.176, 5.767, 19.558], [2.712, 3.854, 15.96], [2.939, 9.089, 12.745], [9.097, 4.336, 15.183], [10.155, -0.11, 15.552], [5.266, 2.929, 17.974]]}, "run_times": ["melt and quench of 2 cells with the learned potential PET-MAD, 64 runs (159 atoms): 2,135 to 7,452 s each on 4 vCPUs (AMD EPYC, Intel Xeon).", "r²SCAN relaxation, 126 runs (159 atoms): 114 to 886 s each on 16 vCPUs (AMD EPYC, Intel Xeon).", "HSE06 single point, 4 runs (159 atoms): 567 to 666 s each on 16 vCPUs (AMD EPYC, Intel Xeon)."]}